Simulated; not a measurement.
{"formula": "HgZnS2", "space_group": "Pmc2_1", "property": "Raman spectrum", "method": {"name": "harmonic modes at Γ, from force constants, Born charges and Raman tensors by perturbation theory in r²SCAN, with Placzek's formula for a powder's areas at 532 nm and 300 K, off resonance", "program": "The DFT code, with our own scripts for the modes, their symmetries and their areas", "known_error": "In our tests on 40 insulators, half of 110 measured Raman lines were met within 1.4%, and nine in ten within 7%; the line of largest area was the one that is measured strongest in 8 of 10 crystals (whose spectra we took from memory), and no efficiency was set against a measured one."}, "notes": ["Strongest means of largest area. Widths aren't calculated, and a narrow line may stand taller.", "Only a few kinds of bond are examined in naming a mode's motion, so it may also stretch others.", "Stability away from Γ wasn't calculated.", "The values leave out spin–orbit coupling."], "caution": "Some of these results are doubtful; see the notes after them.", "values": {"lines_allowed_by_symmetry": 21, "strongest_line_cm-1": 290, "strongest_line_percent_of_area": 26, "strongest_line_efficiency_1e-9_per_cm_per_sr": 520, "total_efficiency_1e-9_per_cm_per_sr": 2000, "lines": [{"frequency_cm-1": 25, "symmetry": "A2", "area_percent_of_strongest": null, "kinetic_energy_and_motion": "Hg 94%"}, {"frequency_cm-1": 32, "symmetry": "A1", "area_percent_of_strongest": null, "kinetic_energy_and_motion": "Hg 82%"}, {"frequency_cm-1": 44, "symmetry": "B1", "area_percent_of_strongest": null, "kinetic_energy_and_motion": "Zn 49%, Hg 33%, S 18%"}, {"frequency_cm-1": 53, "symmetry": "B2", "area_percent_of_strongest": 2, "kinetic_energy_and_motion": "Hg 82%"}, {"frequency_cm-1": 62, "symmetry": "A2", "area_percent_of_strongest": 28, "kinetic_energy_and_motion": "Zn 74%, S 26%"}, {"frequency_cm-1": 70, "symmetry": "A1", "area_percent_of_strongest": 91, "kinetic_energy_and_motion": "Zn 57%, Hg 25%, S 19%"}, {"frequency_cm-1": 116, "symmetry": "B2", "area_percent_of_strongest": 12, "kinetic_energy_and_motion": "Zn 42%, Hg 38%, S 20%"}, {"frequency_cm-1": 149, "symmetry": "A1", "area_percent_of_strongest": 2, "kinetic_energy_and_motion": "Zn 61%, Hg 26%"}, {"frequency_cm-1": 161, "symmetry": "B2", "area_percent_of_strongest": "<1", "kinetic_energy_and_motion": "Zn 76%"}, {"frequency_cm-1": 207, "symmetry": "B1", "area_percent_of_strongest": 11, "kinetic_energy_and_motion": "S 81%"}, {"frequency_cm-1": 212, "symmetry": "A2", "area_percent_of_strongest": 7, "kinetic_energy_and_motion": "S 94%"}, {"frequency_cm-1": 223, "symmetry": "A1", "area_percent_of_strongest": 12, "kinetic_energy_and_motion": "S 76%, Zn 20%"}, {"frequency_cm-1": 236, "symmetry": "B2", "area_percent_of_strongest": 7, "kinetic_energy_and_motion": "S 70%, Zn 28%; stretches Zn–S"}, {"frequency_cm-1": 248, "symmetry": "A1", "area_percent_of_strongest": 23, "kinetic_energy_and_motion": "S 78%, Zn 20%; stretches Zn–S"}, {"frequency_cm-1": 264, "symmetry": "B2", "area_percent_of_strongest": 5, "kinetic_energy_and_motion": "S 87%; stretches Zn–S"}, {"frequency_cm-1": 266, "symmetry": "A2", "area_percent_of_strongest": 14, "kinetic_energy_and_motion": "S 74%, Zn 26%; stretches Zn–S"}, {"frequency_cm-1": 280, "symmetry": "B1", "area_percent_of_strongest": 20, "kinetic_energy_and_motion": "S 82%, Zn 18%; stretches Zn–S"}, {"frequency_cm-1": 290, "symmetry": "A1", "area_percent_of_strongest": 100, "kinetic_energy_and_motion": "S 97%"}, {"frequency_cm-1": 299, "symmetry": "B2", "area_percent_of_strongest": 16, "kinetic_energy_and_motion": "S 90%; stretches Zn–S"}, {"frequency_cm-1": 323, "symmetry": "A1", "area_percent_of_strongest": 31, "kinetic_energy_and_motion": "S 89%; stretches Zn–S"}, {"frequency_cm-1": 323, "symmetry": "B2", "area_percent_of_strongest": 7, "kinetic_energy_and_motion": "S 96%; stretches Zn–S"}], "optical_modes_by_where_symmetry_allows_them": {"Raman": "4A2", "Raman and infrared": "7A1 + 3B1 + 7B2"}, "mean_electronic_permittivity": 6.86}, "structure": {"cell": {"a": 3.951, "b": 6.954, "c": 6.565}, "sites": [["Hg", "2a", 0, 0.1729, 0], ["Zn", "2b", 0.5, 0.3378, 0.4914], ["S", "2a", 0, 0.1808, 0.3885], ["S", "2b", 0.5, 0.3565, 0.847]], "relaxed_in": "r²SCAN", "starting_structure": "a calculated one from the Alexandria database"}, "ground_state": {"method": "r²SCAN", "program": "dft", "energy_above_hull_meV_per_atom": 29, "magnetic_order": "none"}, "notes_on_the_results": {"notes": ["Its lines under 50 cm⁻¹ aren't counted among the strongest, in the shares or in the efficiencies. They lie close to the laser's own line, and their areas go nearly as the inverse square of an unsure frequency. As calculated, and in percent of the strongest line above 50 cm⁻¹, those areas are 244 at 25, 112 at 32 and 104 at 44 cm⁻¹.", "The line at 70 cm⁻¹ is 91% as strong as the strongest, so a small error could make them change places.", "In the vibration at 290 cm⁻¹, with the largest move of an atom taken as 0.1 Å, the first-order changes of length include −0.01 to +0.08 Å for Zn–S (2.33 to 2.36 Å long, and changing most at 2.34) and −0.07 to −0.05 Å for Hg–S (2.55 to 2.57 Å long).", "For the three strongest lines above 50 cm⁻¹, the sites with at least 15% of the kinetic energy are: S1 (57%) and S2 (40%) in the A1 line at 290 cm⁻¹; Zn (57%), Hg (25%) and S2 (17%) in the A1 line at 70 cm⁻¹; S2 (66%) and S1 (23%) in the A1 line at 323 cm⁻¹. An element's sites are numbered in the structure's order.", "With a least direct gap of only 0.98 eV in r²SCAN, the Raman strengths are rough, and in our test a gap of 1.2 eV gave ZnO the wrong strongest line. They grow fast as a gap narrows, so any error in the gap shows in them, and a laser of 2.33 eV that is near the real gap, or above it, gives other strengths, by resonance.", "Polar modes are given at their transverse frequencies, with only the Raman area that is scattered within about 15 cm⁻¹ of those. Their longitudinal and oblique waves scatter at other frequencies, up to 332 cm⁻¹, and are left out of the lines, the total and the shares.", "The remaining notes are on the crystal's structure and ground state.", "Without spin–orbit coupling, a narrow gap in r²SCAN of a compound of Sb, Te, Hg or Tl can be too wide as well as too narrow."]}, "run_times": {"this_property": ["r²SCAN DFPT Γ-point phonons, permittivity and Born charges with their ground state (8 atoms, 128 k-points, 686-point k-mesh for the density and further k-points of its own for the field's response): 4.2 min on 16 vCPUs (Intel Xeon).", "r²SCAN DFPT Raman tensors and χ⁽²⁾ with their ground state (8 atoms, 96 k-points, 1,440-point k-mesh for the density and further k-points of its own for the field's response): 26 min on 16 vCPUs (Intel Xeon).", "Together these used 8.1 vCPU-hours."]}}